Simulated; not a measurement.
{"formula": "Ca2RuO4", "space_group": "Cmce", "property": "magnetocrystalline anisotropy and orbital moments", "method": {"name": "r²SCAN with spin–orbit coupling, by second variation with a local stand-in for r²SCAN's exchange–correlation kernel in the spins' response", "program": "dft", "known_error": "On 20 ferromagnetic metals in our tests, given their measured structures and orders, it had the measured easy direction for 15 and the anisotropy constant within a factor of two for 10, but another order can reverse its sign."}, "notes": ["These values belong to the calculated collinear order, which may well not be the real one, and another order would have others.", "The finest k-mesh has 2,400 points, with 103 empty bands and a smearing of 0.1 eV.", "An element's sites are numbered as they come in the structure.", "The remaining notes are on the crystal's structure and ground state.", "A real form can lie above another if it is made at high pressure or temperature. DFT can also misrank two forms, as r²SCAN puts rutile above anatase, and hcp Co above bcc.", "Without a U, r²SCAN can turn an insulating oxide or halide with moments into a metal.", "r²SCAN can give a metal moments that are too large, or that the real one lacks, and can choose the wrong order."], "caution": "The crystal's structure or ground state is in some doubt; see the notes after the results.", "structure": {"cell": {"a": 12.458, "b": 5.284, "c": 5.285}, "sites": [["Ca", "8d", 0.3471, 0, 0], ["Ru", "4a", 0, 0, 0], ["O", "8d", 0.1653, 0, 0], ["O", "8f", 0, 0.1836, 0.3162]], "relaxed_in": "r²SCAN", "starting_structure": "a calculated one from the Materials Project"}, "values": {"anisotropy_constant_MJ_per_m3": null}, "ground_state": {"method": "r²SCAN", "program": "dft", "energy_above_hull_meV_per_atom": 29, "magnetic_order": "ferromagnetic", "kind_of_order_is_decided_in_this_method": false}, "notes_on_the_results": {"notes": ["None of the figures below is given as a value, since it is an oxide or a halide that comes out as a metal, which is often false and then spoils the anisotropy.", "Spin–orbit coupling is added to the collinear state by second variation. In r²SCAN the spin moments within atomic spheres are Ru 1.10, O2 0.20 μB. The net spin moment gives μ₀M = 0.27 T.", "The easiest direction comes out as a. Spins along b cost 1.84 meV per magnetic atom more, and along c, the hardest, 1.87. The barrier between the first two is K = 3.39 MJ/m³, to within about 0.08 from the k-points and their smearing.", "Orbital moments within atomic spheres, in second variation, with the spins along a and then along b, and positive where parallel to the atom's spin: Ru 0.042 and 0.023; O1 0.003 and 0.002; O2 0.006 and 0.004 μB.", "The remaining notes are on the crystal's structure and ground state.", "Another structure of this formula, a measured one (COD 1526044) in space group Pbca, lies 9 meV per atom below the crystal.", "The magnetic order is undecided, since the lowest states are too close to rank with confidence.", "The ground state leaves out spin–orbit coupling, which is strong on Ru, and can change or remove the moments, and with them the order and any gap."]}, "run_times": {"this_property": ["r²SCAN single point with force-theorem magnetic anisotropy, 2 runs (14 atoms, 300 k-points, spin-polarised): 61 s and 3.0 min (2,400-point k-mesh for the non-self-consistent bands) on 16 vCPUs (AMD EPYC).", "pymatgen, Ewald sums of magnetic dipoles: 1 s on 4 vCPUs (Intel Xeon).", "Together these used 64 vCPU-minutes."]}}